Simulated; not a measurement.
{"formula": "Ba3Sc2UO9", "space_group": "P-3m1", "property": "relaxed structure and formation energy", "method": {"name": "r²SCAN", "program": "dft", "known_error": "On compounds of Pa to Cm in our tests, with or without rVV10, it missed over 50 measured formation enthalpies by 0.07 to 0.08 eV per atom and 147 volumes by 2.2% on average. Its competing phases and elements may have used any of our builds. Put on one zero, their energies agreed within 0.13 meV per atom in nine of ten, but about one magnetic run in fifty ended in another state."}, "notes": ["A learned potential took the relaxation's first steps, and DFT finished it. No distortion of lower symmetry was looked for, except any that an order of spins or orbitals brings, so the crystal may be unstable against one.", "The values with spin–orbit coupling rest on a further run, with no atom moved. All the others leave it out. With Pa to Cm we haven't tested the coupling's effect on the formation energy against measurement, and it can differ much between functionals and between programs.", "The hull is built from a list of measured and predicted phases of these elements, in the same method. Most of those were relaxed by a learned potential and then loosely by DFT, which in a few left the potential's cell as it was.", "In our tests the cohesive energies of 22 transition metals missed by 0.4 eV per atom on average, and a compound carries its elements' errors in proportion.", "In our tests the cohesive energies of Th to Cm missed by up to 1 eV per atom.", "A label such as Ba1 counts that element's sites, in the structure's order.", "The formation energy is relative to bcc Ba, hcp Sc (ferromagnetic in r²SCAN, unlike the real metal; the moments lower that metal by about 40 meV per Sc atom), α-U and O₂ molecules.", "Our list of phases has no other structure of this formula, so none was compared.", "Uranium has no stable isotope, so this crystal is radioactive.", "Where empty 5f levels set the gap, that in r²SCAN can be far narrower than a hybrid functional's, and we haven't tested it against measurement.", "With spin–orbit coupling a gap in r²SCAN is usually too narrow, so it needn't be nearer the real one than the gap without."], "values": {"formation_energy_eV_per_atom": -3.533, "energy_above_hull_meV_per_atom": 0, "cohesive_energy_eV_per_atom": 6.55, "band_gap_eV": 1.97, "gap_is_direct": true, "least_direct_gap_eV": 1.97, "density_g_per_cm3": 6.54, "volume_Å3_per_atom": 14.95, "magnetic_order": "none", "formation_energy_with_spin_orbit_eV_per_atom": -3.552, "band_gap_with_spin_orbit_eV": 1.86, "least_direct_gap_with_spin_orbit_eV": 1.86, "dimensions_of_bonding": 3, "is_polar": false, "nearest_neighbours_Å": {"Sc–O": 2.04, "U–O": 2.08, "Ba–O": 2.87}, "neighbours": {"Ba1": "12 O (6 at 2.97 and 6 at 2.99 Å) [BaO₁₂ cuboctahedron]", "Ba2": "12 O (3 at 2.87, 6 at 2.98 and 3 at 3.10 Å) [BaO₁₂ cuboctahedron]", "Sc": "6 O (3 at 2.04 and 3 at 2.20 Å) [ScO₆ octahedron, angles 86 to 93°]", "U": "6 O at 2.08 Å [UO₆ octahedron]", "O1": "2 Sc at 2.04 Å (180° apart) and 4 Ba (2 at 2.87 and 2 at 2.97 Å)", "O2": "1 U at 2.08 Å, 1 Sc at 2.20 Å and 4 Ba (2 at 2.98, 1 at 2.99 and 1 at 3.10 Å)"}, "shortest_distances_of_other_pairs_Å": {"Ba–Sc": 3.41, "Ba–U": 3.67}, "lowest_mixture_of_other_formulas": [{"formula": "Ba2UO5", "space_group": "C2/c", "share_of_atoms": 0.533, "formation_energy_eV_per_atom": -3.374, "structure_is_from": "Alexandria"}, {"formula": "BaSc2O4", "space_group": "C2/c", "share_of_atoms": 0.467, "formation_energy_eV_per_atom": -3.602, "structure_is_from": "the Materials Project"}], "energy_above_that_mixture_meV_per_atom": -53}, "structure": {"cell": {"a": 5.942, "c": 7.336}, "sites": [["Ba", "1a", 0, 0, 0], ["Ba", "2d", "1/3", "2/3", 0.314], ["Sc", "2d", "1/3", "2/3", 0.8486], ["U", "1b", 0, 0, 0.5], ["O", "3e", 0.5, 0, 0], ["O", "6i", 0.1647, 0.8353, 0.6643]], "relaxed_in": "r²SCAN", "before_relaxation": {"source": "a calculated one, made by putting other elements into a structure from the Materials Project or the Crystallography Open Database and relaxing it with the learned potential PET-OMat", "space_group": "P-3m1", "cell": {"a": 5.996, "c": 7.401}, "sites": [["Ba", "1a", 0, 0, 0], ["Ba", "2d", "1/3", "2/3", 0.3159], ["Sc", "2d", "1/3", "2/3", 0.8494], ["U", "1b", 0, 0, 0.5], ["O", "3e", 0.5, 0, 0], ["O", "6i", 0.1643, 0.8357, 0.6639]]}}, "notes_on_the_results": {"notes": ["Through its 12 O, Ba1 shares faces with 6 Ba, 6 Sc and 2 U, and corners with 12 Ba. Through its 12 O, Ba2 shares faces with 6 Ba, 5 Sc and 3 U, and corners with 12 Ba. Through its 6 O, Sc shares faces with 8 Ba, and corners with 3 Sc (Sc–O–Sc 180°) and 3 U. Through its 6 O, U shares faces with 8 Ba, and corners with 6 Sc.", "The relaxed crystal is itself among the listed phases, one from Alexandria.", "No moments survive from a start with parallel spins.", "The band gap is direct, at L."]}, "run_times": {"relaxation_and_ground_state": ["The learned potential PET-OMat, first guess at the structure, which DFT may not use (15 atoms): 9 s on 4 vCPUs (AMD EPYC).", "r²SCAN single point, 3 runs (15 atoms): from 11 s (36 k-points) to 22 s (240 k-points) on 4 vCPUs (Intel Xeon), summing to 49 s.", "r²SCAN relaxation (15 atoms, 4×4×4 k-mesh, 6 steps): 55 s on 4 vCPUs (Intel Xeon).", "r²SCAN single point with band energies, 2 runs (15 atoms, 48 k-points): 13 s (bands at 9 k-points) and 19 s (bands at 39 k-points) on 4 vCPUs (Intel Xeon).", "r²SCAN+SOC single point with band energies, 2 runs (15 atoms, 36 k-points): 11 s (bands at 8 k-points) and 16 s (with a search for the band edges over many further k-points) on 16 vCPUs (Intel Xeon).", "Together these used 17 vCPU-minutes."]}}